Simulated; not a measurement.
{"title": "Diffusion of C through WSi₂, as an interstitial", "series": ["C in silicides, between the sites", "Light impurities in WSi₂, between the sites"], "method": "Plane-wave PAW DFT in VASP 6.6.1, in a neutral periodic cell of the ideal crystal, of fixed size, with no spin–orbit coupling. The supercells have no spin, though PBEsol tested the guest's main structures for a moment. The learned potentials PET-OMat-S 1.0 and PET-MAD-S 1.6 proposed structures and shaped the optimiser's steps, and give none of the values. r²SCAN relaxed them with quicker settings: a coarse 2×2×2 k-mesh, a smearing of 0.2 eV, a cutoff of 400 eV, and softer PAW datasets, some with fewer semicore shells. Those also gave the guest's force constants, by central differences with the host held still. Its final energies are single points at 500 eV, with the recommended or harder datasets, on a 4×4×4 mesh in the coarse mesh's density (Harris's energy), extrapolated from a smearing of 0.1 eV to none. For those each structure was given any symmetry that it had within 0.1 Å, and stretched to those datasets' lattice, which was relaxed at 800 eV. r²SCAN+rVV10, PBEsol and RPBE gave single points at those structures on the coarse mesh, stretched to each one's own lattice (for r²SCAN+rVV10 only to first order, by the pressure), and take r²SCAN's correction for the mesh and its force constants. Each relaxed its own gases and elements.", "search": "Between them the potentials found 16 forms and tried 85 paths. r²SCAN's runs on those that could matter numbered 20 for single points, 3 for relaxations and 3 for searches for saddles. Each new saddle that converged was followed down to its ends. Twenty random cases were searched again, harder and from another seed but with the same potentials. They gave no path that was over 0.02 eV (1%) lower. The guest may push out a host atom that stays near, but the crystal has no other defect. In a real film, grain boundaries are often much faster than the lattice.", "definitions": "A migration barrier is the highest saddle of the lowest path found on which the guest can travel without end in those directions, over its lowest form. Directions are on the conventional cell's three axes. The diffusivity is a lone interstitial's, from harmonic transition-state theory for each hop found, summed over the crystal's network of them. It counts only the guest's own vibrations, and leaves out the host's, tunnelling, recrossing, expansion, melting and changes of phase. The theory fails where a barrier is under a few kT, and an error of 0.1 eV is 0.75 decades at 400 °C. The activation energy and D₀ are those of the tangent to ln D against 1/kT. The permeability is the interstitials' steady flux times a film's thickness, with 1 bar of each named gas on one side and no guest on the other. It assumes a dilute solution, surfaces in equilibrium with the gases, and that no compound of the guest forms, so under a reactive gas it's only a coefficient, to be scaled down to the guest's real activity. A relaxation volume is the defect's swelling of the crystal at a fixed shape: the rise in the cell's pressure times its volume, over the bulk modulus for an even scaling of the perfect crystal. A free crystal's can differ much where the crystal is anisotropic or its atoms shift under pressure, and a small one even in sign. The strain energy is roughly what the even swelling would release, and hasn't been taken off.", "known_errors": "The main method was set against measurements of B, C, N or O in compounds: 1 of its activation energies was off by 8% (0.17 eV too high). That had too few cases for a verdict. Any other quantity here is unchecked. In tests, a still finer mesh moved barriers by up to 0.04 eV (3%) in eight cases, harder datasets at 600 eV by up to 0.01 eV (1%) in six, and a self-consistent density by as much in five. The fine mesh's own correction can be 0.2 eV (about 10%), so the path that the coarse one chose may not be quite the lowest. The cell's size wasn't tested. Relaxation volumes come from the coarse mesh, and were up to 12% off for five interstitials, and probably about 20% for copper's vacancy, though one doubtful test gave 50%. A hop that seemed to lie well under the highest had only one single point, which can miss its top.", "doubts": ["Some of these results are doubtful; see the notes after them."], "host": {"name": "WSi₂", "structure": "tetragonal MoSi₂ type", "space_group": "I4/mmm (139)", "r²SCAN lattice constants, Å": [3.213, 3.213, 7.805], "r²SCAN bulk modulus, under a uniform stretch with no relaxation, GPa": 238, "supercell": "192 sites, about 15 Å or more from their images", "formation energy, eV per atom": {"r²SCAN": -0.3, "r²SCAN+rVV10": -0.33, "PBEsol": -0.45, "RPBE": -0.31}, "r²SCAN mean Bader charges, e": {"W": 0.08, "Si": -0.04}}, "traps": "In r²SCAN, the Si vacancy binds this guest by 2.92 eV. In r²SCAN, the W vacancy binds this guest by 1.97 eV. With vacancies in equilibrium, r²SCAN has at most about 10^-8 of the guests as interstitials at 400 °C. So a measured diffusivity would be that much lower, unless the guest moves faster with vacancies, which wasn't calculated. Such traps lower the effective diffusivity, but not the steady permeation by interstitials.", "values": {"migration barrier within the (0 0 1) plane, eV": {"static": {"r²SCAN": 0.81, "r²SCAN+rVV10": 0.82, "PBEsol": 0.95, "RPBE": 0.86}, "with zero-point energies": {"r²SCAN": 0.77, "r²SCAN+rVV10": 0.79, "PBEsol": 0.92, "RPBE": 0.83}}, "migration barrier in all three dimensions, eV": {"static": {"r²SCAN": 0.95, "r²SCAN+rVV10": 0.93, "PBEsol": 1.04, "RPBE": 1.12}, "with zero-point energies": {"r²SCAN": 0.89, "r²SCAN+rVV10": 0.86, "PBEsol": 0.98, "RPBE": 1.06}}, "agreement": "r²SCAN, r²SCAN+rVV10, PBEsol and RPBE put the lowest static barrier from 0.81 to 0.95 eV, a spread of 17% of r²SCAN's value.", "diffusivity in the fastest direction": {"direction, in r²SCAN at 400 °C": "within the (0 0 1) plane", "log₁₀ D, with D in m²/s": {"100 °C": {"r²SCAN": -17.6, "r²SCAN+rVV10": -17.7, "PBEsol": -19.4, "RPBE": -18.2}, "400 °C": {"r²SCAN": -12.8, "r²SCAN+rVV10": -12.8, "PBEsol": -13.6, "RPBE": -13.1}, "800 °C": {"r²SCAN": -10.4, "r²SCAN+rVV10": -10.3, "PBEsol": -10.8, "RPBE": -10.8}}, "activation energy at 400 °C, eV": {"r²SCAN": 0.8, "r²SCAN+rVV10": 0.9, "PBEsol": 1.01, "RPBE": 0.85}, "log₁₀ D₀ at 400 °C, with D₀ in m²/s": {"r²SCAN": -6.8, "r²SCAN+rVV10": -6.1, "PBEsol": -6.0, "RPBE": -6.8}}, "diffusivity in the slowest direction": {"direction, in r²SCAN at 400 °C": "along [0 0 1]", "log₁₀ D, with D in m²/s": {"100 °C": {"r²SCAN": -18.6, "r²SCAN+rVV10": -18.2, "PBEsol": -19.7, "RPBE": -20.8}, "400 °C": {"r²SCAN": -13.0, "r²SCAN+rVV10": -12.9, "PBEsol": -13.8, "RPBE": -14.2}, "800 °C": {"r²SCAN": -10.6, "r²SCAN+rVV10": -10.6, "PBEsol": -11.2, "RPBE": -11.2}}, "activation energy at 400 °C, eV": {"r²SCAN": 0.93, "r²SCAN+rVV10": 0.81, "PBEsol": 0.94, "RPBE": 1.09}, "log₁₀ D₀ at 400 °C, with D₀ in m²/s": {"r²SCAN": -6.1, "r²SCAN+rVV10": -6.8, "PBEsol": -6.8, "RPBE": -6.1}}, "log₁₀ of the permeability in the fastest direction, in atoms m⁻¹ s⁻¹": {"under CH₄ and H₂": {"100 °C": {"r²SCAN": -60.3, "r²SCAN+rVV10": -59.2, "PBEsol": -57.8, "RPBE": -56.6}, "400 °C": {"r²SCAN": -21.1, "r²SCAN+rVV10": -20.4, "PBEsol": -19.5, "RPBE": -19.1}, "800 °C": {"r²SCAN": -2.5, "r²SCAN+rVV10": -2.0, "PBEsol": -1.4, "RPBE": -1.4}}}}, "the lowest form, in r²SCAN": {"form": "The guest lies 1.63 Å from the nearest site, which is one of Si.", "guest's nearest atoms' distances, Å": {"Si": [1.83, 1.83, 1.95], "W": [2.01, 2.2]}, "guest's Bader charge, e": -2.51, "guest's Bader volume, Å³": 11.3, "quanta of the guest's vibrations, meV": [67, 83, 97], "relaxation volume, Å³": 9.8, "strain energy of the fixed cell, eV": 0.03, "atoms around the guest (x y z from it, Å)": "Si 1.79 -0.31 -0.22; Si -1.79 -0.31 -0.22; Si 0.00 1.28 -1.47; W 0.00 1.47 1.37; W 0.00 -1.83 1.21; Si 0.00 -1.93 -1.54; Si 1.65 -0.24 2.51; Si -1.65 -0.24 2.51; W 1.64 -0.31 -2.78; W -1.64 -0.31 -2.78; Si 1.59 2.94 -0.10; Si -1.59 2.94 -0.10"}, "the highest saddle for travel within the (0 0 1) plane, in r²SCAN": {"on a hop in which": "the guest moves 1.16 Å", "form": "The guest lies 1.01 Å from the nearest site, which is one of Si. Site with no atom of its own within 0.7 Å: Si (1.0 Å from the guest). An atom of Si (1.7 Å from the guest) lies off the sites, or shares one.", "guest's nearest atoms' distances, Å": {"Si": [1.72, 2.01], "W": [2.03, 2.03]}, "guest's Bader charge, e": -1.86, "guest's Bader volume, Å³": 10.5, "quanta of the guest's vibrations across the path, meV": [66, 113], "relaxation volume, Å³": 11.7, "strain energy of the fixed cell, eV": 0.04, "atoms around the guest (x y z from it, Å)": "Si 1.28 0.00 -1.14; Si 0.67 0.00 1.89; W -1.02 -1.66 0.55; W -1.02 1.66 0.55; Si -2.62 0.00 -0.79; Si -0.96 -1.62 -2.12; Si -0.96 1.62 -2.12; W 2.26 1.63 0.52; W 2.26 -1.63 0.52; Si -2.62 0.00 1.84; Si 0.63 3.21 -0.79; Si 0.63 -3.21 -0.79"}, "the highest saddle for travel in all three dimensions, in r²SCAN": {"on a hop in which": "the guest moves 1.6 Å", "form": "The guest lies 1.74 Å from the nearest site, which is one of Si.", "guest's nearest atoms' distances, Å": {"Si": [1.97, 1.97, 1.97, 1.97], "W": [2.51, 2.51, 2.51, 2.51]}, "guest's Bader charge, e": -2.52, "guest's Bader volume, Å³": 12.2, "quanta of the guest's vibrations across the path, meV": [61, 61], "relaxation volume, Å³": 5.8, "strain energy of the fixed cell, eV": 0.01, "atoms around the guest (x y z from it, Å)": "Si 0.00 -1.84 -0.68; Si 0.00 1.84 -0.68; Si 1.84 0.00 0.68; Si -1.84 0.00 0.68; W 0.00 -1.60 1.94; W 0.00 1.60 1.94; W 1.60 0.00 -1.94; W -1.60 0.00 -1.94"}, "path": {"about": "These hops can be repeated without end, with any steps between forms that differ by under 0.35 Å, which are taken to have no barrier and aren't listed. Energies here are r²SCAN's with the quicker settings, which can be 0.1 eV or more off, over form A, which is the lowest. A form with no energy wasn't fully relaxed in DFT, and its shape may be a learned potential's.", "forms": {"A": {"energy, eV": 0.0, "form": "The guest lies 1.63 Å from the nearest site, which is one of Si.", "guest's nearest atoms' distances, Å": {"Si": [1.83, 1.83, 1.95], "W": [2.01, 2.2]}}, "B": {"energy, eV": null, "form": "The guest lies 1.52 Å from the nearest site, which is one of Si.", "guest's nearest atoms' distances, Å": {"Si": [1.81, 2.08, 2.13], "W": [1.97, 1.97]}}, "C": {"energy, eV": null, "form": "The guest lies 1.28 Å from the nearest site, which is one of Si.", "guest's nearest atoms' distances, Å": {"Si": [1.73, 1.73], "W": [2.17, 2.18]}}}, "hops": [{"from": "A", "to": "B", "top, eV": null, "note": "No saddle was shown to join these forms. The path is a learned potential's or a straight one, which DFT checked only by single points."}, {"from": "B", "to": "C", "in which": "the guest moves 1.16 Å", "top, eV": 0.78}, {"from": "C", "to": "B", "in which": "the guest moves 1.16 Å", "top, eV": 0.78}, {"from": "B", "to": "A", "top, eV": null, "note": "No saddle was shown to join these forms. The path is a learned potential's or a straight one, which DFT checked only by single points."}]}, "notes_on_the_results": {"doubts": ["Vacancies' energies converge slowly with the cell's size in MoSi₂ and WSi₂. "]}, "run_times": ["a perfect crystal, relaxed in r²SCAN in VASP, 5 runs (1 to 3 atoms): 68 to 657 s each on 32 vCPUs (AMD EPYC, Intel Xeon).", "a perfect crystal, relaxed in PBEsol in VASP, 4 runs (1 to 3 atoms): 35 to 256 s each on 32 vCPUs (AMD EPYC).", "a perfect crystal, relaxed in RPBE in VASP, 4 runs (1 to 3 atoms): 33 to 394 s each on 32 vCPUs (AMD EPYC, Intel Xeon).", "a perfect crystal, relaxed in r²SCAN+rVV10 in VASP, 4 runs (1 to 3 atoms): 68 to 430 s each on 32 vCPUs (AMD EPYC).", "a reference gas, relaxed in r²SCAN in VASP, with its vibrations, 2 runs (2 to 5 atoms): 197 to 443 s each on 16 vCPUs (AMD EPYC).", "a reference gas, relaxed in PBEsol in VASP, with its vibrations, 2 runs (2 to 5 atoms): 195 to 223 s each on 16 vCPUs (AMD EPYC).", "a reference gas, relaxed in RPBE in VASP, with its vibrations, 2 runs (2 to 5 atoms): 90 to 269 s each on 16 vCPUs (AMD EPYC, Intel Xeon).", "a reference gas, relaxed in r²SCAN+rVV10 in VASP, with its vibrations, 2 runs (2 to 5 atoms): 550 to 2,214 s each on 16 vCPUs (AMD EPYC).", "single points in r²SCAN and r²SCAN+rVV10 in VASP, with Bader charges by critic2, and r²SCAN's levels on the fine mesh, 5 runs (192 to 193 atoms): 5,156 to 10,489 s each on 32 vCPUs (AMD EPYC, Intel Xeon).", "a PBEsol single point in VASP, on the coarse mesh, 5 runs (192 to 193 atoms): 1,287 to 2,474 s each on 16 vCPUs (AMD EPYC, Intel Xeon).", "a RPBE single point in VASP, on the coarse mesh, 5 runs (192 to 193 atoms): 1,845 to 2,993 s each on 16 vCPUs (AMD EPYC, Intel Xeon).", "a search for forms and paths with the learned potential PET-OMat-S 1.0, which only proposes structures (193 atoms): 998 s on 8 vCPUs (Intel Xeon).", "a search for forms and paths with the learned potential PET-MAD-S 1.6, which only proposes structures (193 atoms): 2,292 s on 8 vCPUs (AMD EPYC).", "the choice of the next runs, with any further paths from the learned potential PET-OMat-S 1.0, 6 runs: 3 to 243 s each on 4 vCPUs (AMD EPYC, Intel Xeon).", "a r²SCAN single point in VASP, to screen a proposed structure, 20 runs (193 atoms): 1,092 to 2,644 s each on 16 vCPUs (AMD EPYC, Intel Xeon).", "a r²SCAN relaxation in VASP, with the guest's force constants, 3 runs (193 atoms): 7,025 to 10,095 s each on 32 vCPUs (AMD EPYC, Intel Xeon).", "a r²SCAN search for a saddle in VASP, with the guest's force constants and a descent to its ends, 3 runs (193 atoms): 4,456 to 35,561 s each on 32 vCPUs (AMD EPYC, Intel Xeon).", "PBEsol single points in VASP, with and without spin, 2 runs (193 atoms): 3,976 to 6,199 s each on 16 vCPUs (AMD EPYC)."]}